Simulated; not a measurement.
{"formula": "NdPdBi", "space_group": "F-43m", "property": "Seebeck coefficient against doping and temperature", "of": {"carriers": "holes"}, "method": {"name": "Boltzmann equation at a constant relaxation time, on HSE06's bands without spin–orbit coupling, as our own script fitted them to its levels and r²SCAN's", "program": "Our DFT code and BoltzTraP2 26.3.1", "known_error": "In our tests on five undoped semimetals at 300 K, it had the wrong sign in two, and missed the measured coefficients by 8 to 79 μV/K, while it gave another, Fe₂VAl, a false gap of about 1 eV. In later tests with our DFT code on ScAs and WSi₂, whose bands overlap by over 1 eV, it had the right signs, and missed their small coefficients by up to 7 μV/K. In our tests on 16 doped crystals with gaps under 1 eV in r²SCAN, it missed 66 measured coefficients by 20 μV/K in the median, and nine in ten by under 70. Those tests were with spin–orbit coupling."}, "notes": ["BoltzTraP2 interpolated the bands from 168 k-points that symmetry leaves distinct, and misses further points near the edges by about 1 meV.", "In an intermetallic compound of a transition metal, HSE06 can make the gap far too wide.", "The undoped values hang on the gap, and the coefficient above all on the assumption that electrons and holes have the same relaxation time. At 300 K they hold only for a perfect crystal, since a real one's defects can outnumber so few carriers.", "Each mass is that of one parabolic band with as many holes and the same conductivity or Seebeck coefficient. Those are of the holes alone, and count the undoped crystal's own among them.", "While one sign of carrier conducts, the coefficient depends on how the relaxation time changes with energy, and not on its length. The second set of values has scattering in proportion to the density of states, which in doped crystals missed measurements by more, nearly always falling short, and sometimes had the wrong sign.", "The highest power factor is sought among the dopings of 10¹⁷ to 10²¹ per cm³ that give the coefficient the carriers' own sign, and leave the Fermi level within 0.5 eV of the gap.", "Doping only moves the Fermi level in the static crystal's bands, which is crude at 10²¹ per cm³. Phonon drag and polarons are left out, and whether the crystal can be so doped or so heated isn't calculated.", "The remaining notes are on the crystal's structure and ground state.", "Nd is calculated as trivalent, with its 4f electrons held in the core, so their moment and levels are left out. Its PAW file is pslibrary's, regenerated with an added f projector that was set by agreement with VASP.", "Without spin–orbit coupling, the gap in r²SCAN+rVV10 of a compound of Pb, Bi or Po can be far wider than the real one, as it is in PbTe and Bi₂Te₃."], "caution": "Some of these results are doubtful; see the notes after them.", "values": {"net_doping_per_cm3": [1e+18, 1e+19, 1e+20, 1e+21], "seebeck_coefficient_microvolt_per_K": {"300 K": [408, 217, 71, null], "600 K": [144, 273, 129, null], "900 K": [52, 132, 167, null]}, "seebeck_coefficient_with_scattering_by_density_of_states_microvolt_per_K": {"300 K": [359, 172, 42, null], "600 K": [293, 243, 85, null], "900 K": [198, 206, 118, null]}, "conductivity_over_relaxation_time_1e18_per_ohm_m_s": {"300 K": [0.14, 1.3, 12, null], "600 K": [0.51, 1.3, 11, null], "900 K": [2.4, 2.7, 11, null]}, "undoped_seebeck_coefficient_microvolt_per_K": {"300 K": 178, "600 K": 76, "900 K": 41}, "undoped_seebeck_coefficient_with_scattering_by_density_of_states_microvolt_per_K": {"300 K": 540, "600 K": 283, "900 K": 196}, "undoped_conductivity_over_relaxation_time_1e18_per_ohm_m_s": {"300 K": 0.0067, "600 K": 0.47, "900 K": 2.4}, "undoped_carriers_of_each_sign_per_cm3": {"300 K": 3.2e+16, "600 K": 2.4e+18, "900 K": 1.3e+19}, "fermi_level_below_the_valence_band_top_eV": {"300 K": [-0.06, 0.01, 0.14, null], "600 K": [-0.12, -0.05, 0.12, null], "900 K": [-0.1, -0.07, 0.09, null]}, "conductivity_mass_in_electron_masses": {"300 K": [0.21, 0.21, 0.24, null], "600 K": [0.23, 0.23, 0.25, null], "900 K": [0.25, 0.25, 0.26, null]}, "seebeck_mass_in_electron_masses": {"300 K": [0.52, 0.51, 0.53, null], "600 K": [0.52, 0.52, 0.53, null], "900 K": [0.53, 0.54, 0.54, null]}, "highest_power_factor_over_relaxation_time_1e10_W_per_m_K2_s": {"300 K": 7.2, "600 K": 19, "900 K": 32}, "doping_at_that_power_factor_per_cm3": {"300 K": 3e+19, "600 K": 9e+19, "900 K": 2e+20}, "seebeck_coefficient_at_that_power_factor_microvolt_per_K": {"300 K": 138, "600 K": 139, "900 K": 133}, "gap_of_these_bands_eV": 0.35}, "structure": {"cell": {"a": 6.785}, "sites": [["Nd", "4a", 0, 0, 0], ["Pd", "4c", 0.25, 0.25, 0.25], ["Bi", "4b", 0.5, 0.5, 0.5]], "relaxed_in": "r²SCAN+rVV10", "starting_structure": "a calculated one from the Materials Project"}, "ground_state": {"method": "r²SCAN+rVV10", "program": "our DFT code", "energy_above_hull_meV_per_atom": 0, "magnetic_order_without_4f_moments": "none"}, "notes_on_the_results": {"notes": ["The bands are r²SCAN's, corrected by a fit to HSE06's own levels at 58 k-points. Near the edges the fit misses a point that is left out of it by about 1 meV, on average.", "The bands have a gap of 0.35 eV, against a gap of 0.24 eV in r²SCAN. The 4f electrons of Nd are held in the core. That leaves out their moments, which would scatter the carriers, and their levels, which may lie in the gap and trap them.", "Within 0.3 eV of their top, the valence bands have maxima at Γ (one valley, shared by 3 bands).", "These bands leave out spin–orbit coupling, which our DFT code can't give with the PAW files that we made to hold 4f in the core. It would change the coefficient wherever it splits or moves a band's edge, and may well split the holes', which several bands share. In VASP's r²SCAN, the bands have a gap of 0.12 eV with it, and a gap of 0.25 eV without.", "The undoped crystal's own electrons and holes change the coefficient by 10 μV/K or more up to 10¹⁹ per cm³ at 600 K and up to 10¹⁹ at 900 K, and the second set's often at heavier doping and lower temperature too. Those values hang on the gap, and on giving electrons and holes the same relaxation time.", "A null Seebeck coefficient at one doping is where the Fermi level would lie over 0.5 eV beyond the gap, which wasn't calculated.", "The remaining notes are on the crystal's structure and ground state.", "Learned potentials relaxed some other structures of this formula and put them higher, and DFT didn't calculate them, so one may still be lower.", "A further run in VASP shows that spin–orbit coupling may open, close or invert a gap in the ground state."]}, "run_times": {"this_property": ["Our DFT code, r²SCAN single point, 2 runs (3 atoms): 3 s (5×5×5 k-mesh) and 5 s (8×8×8 k-mesh) on 4 vCPUs.", "Our DFT code, r²SCAN single point with band energies, 7 runs (3 atoms): from 3 s (7×7×7 k-mesh, bands at 11 k-points) to 11 s (7×7×7 k-mesh, bands at 68 k-points) on 4 vCPUs, summing to 58 s.", "Gaussian-process model of a hybrid's correction to the bands, 3 runs: 1 to 2 s each on 4 vCPUs (AMD EPYC), summing to 4 s.", "Our DFT code, HSE06 single point with band energies, 2 runs (3 atoms, 5×5×5 k-mesh, light settings): 88 s (bands at 28 k-points) and 1.8 min (bands at 20 k-points) on 16 vCPUs (AMD EPYC).", "BoltzTraP2, band interpolation and Boltzmann transport (3 atoms, 7 bands, 168 irreducible k-points): 16 s on 4 vCPUs (AMD EPYC).", "BoltzTraP2, band interpolation and search for valleys (3 atoms, 7 bands, 168 irreducible k-points): 16 s on 4 vCPUs (AMD EPYC).", "Together these used 59 vCPU-minutes."]}}